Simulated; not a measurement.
{"formula": "Ra4CaU3O12", "space_group": "C2/m", "property": "effective masses", "method": {"name": "r²SCAN+U without spin–orbit coupling or phonons, as the bare bands' conductivity masses, averaged over each edge's carriers at 300 K", "program": "The DFT code and BoltzTraP2 26.3.1"}, "notes": ["A carrier's mass is the harmonic mean over directions.", "The distance to the next band is the least at one k-point, among the states within 0.1 eV of the edge.", "The moments are held in their order, which a real crystal may have lost at 300 K. Another order, even of nearly the same energy, can halve or double a heavy mass.", "Values are capped at 50 mₑ. A heavier mass is only rough, and the interpolation's noise can make it far too light.", "The calculated cell is nearly 8 copies of a smaller one. That folds the bands, so the next band can be the same one, brought from another wavevector.", "These masses can depend strongly on the U, and with the same U two codes differed by a quarter in one of our tests. Real carriers in such a crystal may hop as small polarons, which are left out.", "In reality an actinide's 5f bands are much changed by spin–orbit coupling and by correlation, which are left out, so the figures for any edge that is made of them are only a rough guide.", "The remaining notes are on the crystal's structure and ground state.", "Nearly all the compounds of Ra from which the hull is built are copies of like elements' compounds, so a missing competing phase is likelier than usual.", "The ground state's moments on uranium are the spins alone, without the orbital moments that spin–orbit coupling brings. The real moments on uranium, and their order, may be quite different, or they may vanish.", "In our tests on UO₂, CeO₂ and CeF₃, the gap in r²SCAN+U was about 1 to 3 eV too narrow (against the measured gaps in Chen and Kaltsoyannis, J. Phys. Chem. C 126, 11426, 2022; Lukens et al., Chemical Science, 2023; and Itoh et al., Journal of Luminescence, 2009).", "With spin–orbit coupling a gap in r²SCAN+U is usually too narrow, so it needn't be nearer the real one than the gap without.", "r²SCAN+U can choose the wrong magnetic order, or give one to a crystal that really has none.", "With a U, an order of the f orbitals can distort a crystal far more than it really does."], "caution": "Some of these results are doubtful; see the notes after them.", "values": {"electron_mass_mₑ": 7.1, "electron_masses_by_direction_mₑ": {"along a": 2.8, "normal to the ab plane": 29, "along b": 29}, "electron_density_of_states_mass_mₑ": 9.9, "effective_density_of_conduction_states_at_300_K_per_cm3": 7.8e+20, "distance_to_the_next_conduction_band_of_its_spin_eV": 0.0, "hole_mass_mₑ": "over 50", "hole_masses_by_direction_mₑ": {"along b": "over 50", "normal to the ab plane": "over 50", "along a": "over 50"}, "hole_density_of_states_mass_mₑ": 16, "effective_density_of_valence_states_at_300_K_per_cm3": 1.5e+21, "distance_to_the_next_valence_band_of_its_spin_eV": 0.38}, "structure": {"cell": {"a": 8.847, "b": 12.596, "c": 7.677, "beta": 125.02}, "sites": [["Ra", "2a", 0, 0, 0], ["Ra", "2b", 0, 0.5, 0], ["Ra", "4f", 0.25, 0.25, 0.5], ["Ca", "2c", 0, 0, 0.5], ["U", "2d", 0, 0.5, 0.5], ["U", "4e", 0.25, 0.25, 0], ["O", "4g", 0, 0.2729, 0], ["O", "4i", 0.2816, 0, 0.5407], ["O", "8j", 0.1115, 0.134, 0.7648], ["O", "8j", 0.1537, 0.3706, 0.7577]], "relaxed_in": "r²SCAN+U (U = 1 eV on uranium)", "starting_structure": "a guess, made by putting other elements into another crystal's structure, with its cell estimated from like compounds, by learned potentials and a fit to DFT's volumes"}, "ground_state": {"method": "r²SCAN+U", "program": "dft", "energy_above_hull_meV_per_atom": 0, "magnetic_order": "antiferromagnetic"}, "notes_on_the_results": {"notes": ["Holes: 120 mₑ along b, 140 normal to the ab plane and 610 along a, with a harmonic mean of 170. Their density-of-states mass, with all bands and valleys, is 15.6 mₑ. At the edge's own wavevector, the next band of its spin lies 0.40 eV lower. Among the states within 0.1 eV of the edge, that vertical distance falls to about 0.38 eV.", "The gap of these bands, 1.09 eV, is well under HSE06's, 2.05, so their edges may be other states than the real ones, or have other shapes.", "The remaining notes are on the crystal's structure and ground state.", "The crystal's relaxation began in space group Im-3m with 20 atoms in the primitive cell, and didn't keep that symmetry.", "The ground state's band edges weren't searched for again with spin–orbit coupling, so its gap with that may be too wide."], "on_the_method": {"known_error": "We have no test on magnets or on bands as narrow as its electrons' and holes', whose masses depend strongly on the functional and the U, and whose real carriers often hop as small polarons."}}, "run_times": {"this_property": ["r²SCAN+U single point with band energies, 5 runs (40 atoms, 54 k-points, spin-polarised): from 11 min (bands at 32 k-points) to 46 min (bands at 219 k-points) on 16 vCPUs (Intel Xeon), summing to 2.5 h.", "BoltzTraP2, band interpolation and Boltzmann transport (40 atoms, 34 bands, 340 irreducible k-points): 6 s on 4 vCPUs (AMD EPYC).", "Together these used 40 vCPU-hours."]}}